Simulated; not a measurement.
{"formula": "NaSr2Cd2Sb3", "space_group": "Pnma", "property": "orbital make-up of the electronic states", "method": {"name": "r²SCAN+rVV10, with Löwdin's projections of the states", "program": "our DFT code", "known_error": "In our tests on 61 crystals, our DFT code and VASP agreed within 0.05 eV on a centre and 1 point on a share nine times in ten, but another choice of orbitals often changes a share by 10 to 60% of itself, and typically moves a centre by 0.1 eV, or by 0.3 for an early metal's d and 0.7 for a metal's p."}, "notes": ["Our DFT code projects the states on free atoms' orbitals, made orthogonal by Löwdin's method, and our own script averages over energy, so counts and shares are approximate.", "A shell's centre is the mean energy of the middle 80% of its filled states, over all its element's atoms, and its marks are the means around their 10% and 90% points. Its count includes its share of the bonds, so a formally empty shell has one too.", "In our tests against measurement (in arXiv:1505.05245 and arXiv:2007.11150), r²SCAN put the d states of Zn and Cd 1.6 to 3.2 eV too high.", "Energies are from the valence-band top, and states are counted down to −17 eV. A shell may have gaps between its marks, so its centre is a mean and needn't be a level. Weight in a distant band can pull a mark far out, and the centre too.", "The shares of the highest filled and the lowest empty state are means over any states that are degenerate with them. Those within 0.3 eV can differ, since a flatter band nearby can outweigh that state.", "The rest of the states lies in shells that aren't named, such as most elements' outer s, or in no orbital, as between the atoms. At the lowest empty state it is so large that the named shells are a poor description. Most metals' empty p shells aren't projected on, so their neighbours' counts and shares take in part of that weight.", "The empty d shell of Sr is projected on for the shares, and not for the counts.", "The d shell of Sr is wide enough to take in part of the neighbours' states, so its weight in the filled states can be too high.", "These states are calculated without spin–orbit coupling, which would split Sb 5p.", "The remaining notes are on the crystal's structure and ground state.", "Without spin–orbit coupling, a narrow gap in r²SCAN+rVV10 of a compound of Sb, Te, Hg or Tl can be too wide as well as too narrow.", "With spin–orbit coupling a gap in r²SCAN+rVV10 is usually too narrow, so it needn't be nearer the real one than the gap without."], "caution": "The crystal's structure or ground state is in some doubt; see the notes after the results.", "structure": {"cell": {"a": 12.626, "b": 4.769, "c": 16.154}, "sites": [["Na", "4c", 0.0982, 0.25, 0.0528], ["Sr", "4c", 0.1261, 0.25, 0.7868], ["Sr", "4c", 0.3933, 0.25, 0.9271], ["Cd", "4c", 0.144, 0.25, 0.2836], ["Cd", "4c", 0.1932, 0.25, 0.5803], ["Sb", "4c", 0.3019, 0.25, 0.4241], ["Sb", "4c", 0.3688, 0.25, 0.6917], ["Sb", "4c", 0.4286, 0.25, 0.1312]], "relaxed_in": "r²SCAN+rVV10", "starting_structure": "a calculated one from the Materials Cloud three-dimensional crystals database, as copied in the data set Massive Atomic Diversity"}, "values": {"filled_shells": {"Cd 4d": {"electrons_per_atom": 10.0, "centre_eV": -9.13, "lower_mark_eV": -9.6, "upper_mark_eV": -8.6}, "Sb 5s": {"electrons_per_atom": 1.8, "centre_eV": -8.97, "lower_mark_eV": -10.0, "upper_mark_eV": -6.3}, "Sb 5p": {"electrons_per_atom": 4.7, "centre_eV": -1.93, "lower_mark_eV": -4.1, "upper_mark_eV": -0.8}}, "shares_within_0.3_eV_of_the_valence_band_top_percent": {"Sb 5p": 87, "Sr 4d": 7, "Cd 4d": 2, "the rest": 4}, "shares_within_0.3_eV_of_the_conduction_band_bottom_percent": {"Sr 4d": 39, "Sb 5p": 18, "Sb 5s": 4, "the rest": 39}, "shares_of_the_highest_filled_state_percent": {"Sb 5p": 94, "Cd 4d": 2, "Sr 4d": 2, "the rest": 2}, "shares_of_the_lowest_empty_state_percent": {"Sr 4d": 42, "Sb 5p": 14, "Sb 5s": 4, "the rest": 40}}, "ground_state": {"method": "r²SCAN+rVV10", "program": "our DFT code", "energy_above_hull_meV_per_atom": 0, "magnetic_order": "none"}, "notes_on_the_results": {"notes": ["The remaining notes are on the crystal's structure and ground state.", "The ground state's band edges weren't searched for again with spin–orbit coupling, so its gap with that may be too wide."]}, "run_times": {"this_property": ["Our DFT code, r²SCAN+rVV10 single point with density of states, 2 runs (32 atoms, 54 k-points, 240-point k-mesh for the density of states): 3.3 min each on 16 vCPUs (AMD EPYC).", "Of these, the runs added for the analysis of the shells (methods run: r²SCAN+rVV10) used 53 vCPU-minutes.", "Of these, the runs added for the analysis of the band edges (methods run: r²SCAN+rVV10) used 52 vCPU-minutes.", "A calculation may also rest on runs that weren't added for it."]}}